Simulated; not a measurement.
{"material": "amorphous Sb₄₁Se₅₉", "family": "infrared chalcogenide glasses", "design": {"base": "Sb", "second": "Se", "second_percent": 59, "third": null, "third_percent": 0, "fourth": null, "fourth_percent": 0}, "nominal_atomic_percent": {"Sb": 41.0, "Se": 59.0}, "method": "One cell of this glass, which learned potentials quenched from the melt and DFT then relaxed. One cell's values scatter about the glass's. The melts were cooled under a load, which was chosen to bring six trial glasses near their measured densities. So fast a quench leaves more disorder than a real glass has, and the composition may really crystallise or unmix. VASP then calculated the cells in r²SCAN+rVV10 at one k-point, without spin. A cell counts as relaxed if no force is over 0.15 eV/Å. A learned potential proposes how the ions follow a strain or a field, and directions in which it slides are pinned. That can leave one cell's modulus a fifth too high. The moduli are Voigt's averages, an upper bound. Neighbours are counted within 0.4 Å of the sum of their covalent radii but not across four-membered rings, and their means are over the atoms. The mean bond length averages each kind of bond's median. The formation energy is from the elements' crystals and molecules, whose runs had their own cutoff and k-meshes, with no correction. The electrons' responses are plain r²SCAN's. The spectrum is of independent electrons on a finer mesh, with the empty bands raised by HSE06's shift. Tauc's line is fitted where α is 100,000 to 400,000 per cm. The index is at 1550 nm, from that spectrum alone. The index leaves out the defects' absorption, below the Tauc gap or under 0.25 eV in r²SCAN. A nearly gapless cell's index can be a fifth from the others'.", "check_against_measurements": {"summary": "Against measurements on chalcogenide films and glasses, this method's mean error, and its root-mean-square error in a change, were: density 3% low and 4% (32 cases, and 1 with no value); Young's modulus 14% low and 20% (32 cases); index 7% high and 11% (18 cases); dielectric constant κ 4% high and 24% (8 cases, and 2 with no value); Tauc gap 22% low and 29% (27 cases). Over amorphous materials of all sorts, they were 1% high and 2% for 50 bond lengths, and 1% high and 13% for 53 coordination numbers. Between like materials the Tauc gap did no better than predicting no change. There were too few cases to judge dielectric constant κ. No formation energy or thermal conductivity was compared.", "properties": {"density": {"bar": "met", "least_change_taken_as_resolved": "10%"}, "Young's modulus": {"bar": "missed, with an error in a change of 20%, against a bar of 13% and 44% for predicting no change", "least_change_taken_as_resolved": "22%"}, "refractive index": {"bar": "missed, with an error in a change of 11%, against a bar of 3.5% and 22% for predicting no change", "least_change_taken_as_resolved": "13%"}, "mean bond length": {"bar": "missed, with an error in a change of 2.7% among films, against a bar of 2% and 22% for predicting no change", "least_change_taken_as_resolved": "4%"}, "mean coordination number": {"bar": "missed, with an error in a change of 13% (15% among films), against a bar of 10% and 69% for predicting no change", "least_change_taken_as_resolved": "17%"}}, "failed": {"Tauc gap, between like materials": "an error in a change of 29%, against a bar of 9% and 24% for predicting no change"}}, "atoms_in_the_cell": {"Sb": 40, "Se": 58}, "density_g_per_cm3": 5.139, "youngs_modulus_gpa": 17.476, "mean_coordination": 2.449, "mean_bond_length_angstrom": 2.636, "formation_energy_ev_per_atom": -0.184, "static_dielectric_constant": 27.44, "refractive_index": 3.249, "tauc_gap_ev": 1.384, "bulk_modulus_gpa": 14.15, "shear_modulus_gpa": 6.752, "electronic_dielectric_constant": 10.008, "hse06_gap_between_levels_at_gamma_ev": 1.276, "failures": [], "structure_from_the_learned_potential": {"cubic_cell_side_angstrom": 14.387, "positions_angstrom": {"Sb": [[8.013, 13.887, 10.499], [5.623, 7.831, 3.333], [13.548, 8.564, 6.514], [2.294, 12.511, 14.058], [4.127, 5.128, 5.446], [11.491, 2.516, 11.92], [2.926, 4.254, 1.583], [6.641, 1.133, 3.585], [9.509, 3.619, 1.325], [1.615, 0.441, 3.401], [10.024, 9.073, 11.002], [14.368, 3.174, 9.742], [13.179, 11.164, 12.361], [2.795, 1.947, 7.335], [7.672, 11.673, 2.275], [8.653, 6.622, 13.375], [13.363, 11.927, 2.475], [13.454, 13.101, 6.086], [11.199, 11.868, 8.796], [2.411, 6.736, 12.775], [4.539, 12.849, 5.781], [7.122, 10.261, 7.899], [5.635, 4.252, 12.476], [4.157, 14.161, 10.856], [3.152, 8.993, 7.061], [0.624, 5.08, 6.059], [13.437, 3.245, 1.088], [1.138, 8.858, 1.418], [9.538, 8.291, 2.518], [12.919, 6.258, 11.895], [12.721, 6.366, 3.087], [6.328, 7.121, 10.105], [5.027, 0.963, 0.407], [10.279, 14.066, 3.981], [4.313, 10.366, 10.808], [8.817, 2.057, 7.715], [0.427, 0.045, 12.028], [5.628, 9.828, 13.92], [7.706, 5.09, 5.586], [11.169, 4.242, 6.07]], "Se": [[5.381, 3.419, 1.419], [2.81, 5.268, 7.662], [5.906, 14.284, 8.955], [4.589, 13.894, 3.276], [8.173, 9.811, 4.108], [0.82, 6.442, 10.717], [8.128, 10.272, 0.008], [2.592, 3.377, 4.224], [7.852, 13.592, 4.87], [6.05, 6.877, 13.094], [9.883, 9.525, 8.401], [6.531, 7.784, 7.43], [12.995, 9.594, 1.393], [11.061, 12.144, 5.535], [8.899, 4.735, 7.894], [10.153, 12.505, 1.875], [9.077, 13.229, 8.208], [11.35, 1.839, 7.155], [3.702, 10.542, 4.925], [3.004, 4.189, 12.878], [1.729, 10.031, 13.463], [2.649, 1.742, 9.981], [12.978, 0.926, 10.252], [0.392, 6.674, 0.16], [13.299, 6.166, 7.735], [3.761, 7.939, 10.109], [10.759, 7.193, 4.608], [11.905, 4.37, 10.037], [12.544, 8.569, 10.575], [2.238, 13.822, 6.617], [13.872, 3.359, 12.871], [10.889, 12.173, 11.346], [12.991, 3.943, 4.032], [0.872, 9.789, 8.037], [4.249, 11.061, 8.259], [5.853, 3.383, 6.233], [9.232, 3.287, 4.475], [8.895, 4.012, 13.142], [6.96, 10.42, 10.55], [11.236, 5.589, 0.969], [7.612, 6.565, 2.11], [1.123, 1.422, 1.041], [5.645, 4.62, 9.896], [5.756, 1.329, 12.252], [0.176, 2.328, 7.217], [0.057, 11.111, 4.752], [7.492, 0.553, 1.115], [0.46, 12.21, 10.632], [0.885, 7.595, 4.819], [13.254, 13.381, 13.845], [3.63, 6.748, 1.931], [9.342, 6.539, 10.814], [13.445, 0.444, 4.116], [11.318, 1.72, 0.98], [1.718, 12.176, 2.24], [4.91, 12.42, 13.915], [8.922, 1.976, 10.322], [4.859, 9.949, 2.004]]}}, "structure_relaxed_by_dft": {"cubic_cell_side_angstrom": 14.508, "positions_angstrom": {"Sb": [[8.606, 13.988, 10.187], [5.964, 7.837, 3.475], [13.41, 8.555, 6.733], [2.279, 12.383, 14.182], [3.817, 6.225, 5.56], [11.516, 2.427, 11.894], [3.054, 4.03, 1.78], [6.629, 1.115, 3.845], [9.916, 3.699, 1.433], [1.706, 0.506, 3.465], [9.859, 9.008, 11.139], [0.097, 3.068, 9.591], [13.498, 11.131, 12.153], [2.886, 1.868, 7.39], [7.621, 11.664, 2.185], [8.569, 6.448, 13.457], [13.739, 11.908, 2.681], [13.529, 13.335, 6.08], [11.302, 11.524, 8.705], [2.327, 6.532, 12.755], [4.698, 13.022, 5.742], [6.431, 10.73, 8.106], [5.486, 4.1, 12.281], [5.029, 0.222, 11.115], [2.882, 8.78, 7.976], [1.04, 5.358, 5.891], [13.807, 3.086, 0.99], [1.27, 8.882, 1.339], [9.653, 8.395, 2.301], [12.871, 6.111, 12.108], [12.957, 6.524, 2.961], [5.853, 7.613, 10.523], [5.501, 0.908, 0.369], [10.317, 13.969, 3.668], [4.319, 11.814, 11.109], [9.083, 2.247, 7.43], [0.441, 0.021, 11.942], [5.492, 9.641, 14.155], [7.667, 5.344, 5.676], [11.338, 4.823, 6.107]], "Se": [[5.541, 3.294, 1.534], [2.577, 5.925, 7.994], [6.389, 0.065, 8.913], [4.685, 13.911, 3.202], [8.21, 9.773, 4.008], [0.611, 6.326, 10.825], [8.017, 10.132, 0.016], [2.44, 2.916, 4.169], [8.027, 13.562, 4.829], [5.943, 6.309, 13.593], [9.493, 9.595, 8.619], [6.096, 8.105, 7.939], [13.274, 9.646, 1.414], [11.428, 12.073, 5.06], [8.601, 4.723, 8.041], [10.129, 12.28, 1.683], [9.696, 13.386, 7.89], [11.667, 2.426, 7.115], [4.356, 10.584, 5.353], [2.965, 3.998, 12.997], [1.824, 9.925, 13.479], [2.371, 1.713, 9.978], [13.069, 0.894, 10.226], [0.514, 6.617, 0.159], [13.188, 6.067, 7.678], [3.346, 8.571, 10.522], [11.053, 7.601, 4.392], [11.752, 4.478, 10.328], [12.296, 8.324, 10.63], [2.276, 14.007, 6.438], [13.973, 3.342, 12.914], [11.172, 12.116, 11.224], [12.993, 4.203, 4.145], [0.437, 9.472, 8.612], [3.932, 11.554, 8.482], [5.368, 4.15, 5.601], [8.899, 3.318, 4.664], [8.96, 3.878, 13.46], [6.781, 10.99, 10.748], [11.484, 5.725, 0.864], [7.856, 6.504, 2.139], [1.108, 1.184, 0.923], [5.329, 5.114, 9.924], [7.044, 0.544, 12.758], [0.369, 2.444, 7.041], [0.338, 11.34, 5.018], [7.79, 0.695, 1.525], [0.642, 12.353, 10.502], [0.693, 7.86, 4.973], [13.526, 13.219, 13.768], [3.74, 6.464, 2.459], [8.823, 6.605, 10.842], [13.612, 0.526, 4.122], [11.594, 1.698, 0.974], [1.883, 11.93, 2.187], [4.976, 12.208, 14.165], [9.242, 2.017, 10.178], [4.864, 9.823, 2.15]]}}, "run_times": ["melt and quench on a learned NEP in LAMMPS, and an anneal on PET-MAD-S 1.6, 6 runs (98 to 102 atoms): 839 to 1,061 s each on 4 vCPUs (AMD EPYC).", "r²SCAN+rVV10 relaxation in VASP, 5 runs (98 to 102 atoms): 662 to 2,339 s each on 16 vCPUs (AMD EPYC).", "r²SCAN response to a field in VASP, 3 runs (98 to 102 atoms): 896 to 1,610 s each on 16 vCPUs (AMD EPYC, Intel Xeon).", "r²SCAN+rVV10 force constants in VASP, 3 runs (98 to 102 atoms): 415 to 604 s each on 16 vCPUs (AMD EPYC).", "r²SCAN+rVV10 elastic constants in VASP, 4 runs (98 to 102 atoms): 655 to 1,092 s each on 16 vCPUs (AMD EPYC, Intel Xeon).", "HSE06 levels in VASP, 3 runs (98 to 102 atoms): 147 to 196 s each on 16 vCPUs (AMD EPYC, Intel Xeon).", "r²SCAN optical spectrum in VASP, 3 runs (98 to 102 atoms): 347 to 614 s each on 16 vCPUs (AMD EPYC, Intel Xeon).", "r²SCAN+rVV10 elastic constants in VASP, with no result: 1,544 s on 16 vCPUs (AMD EPYC)."]}